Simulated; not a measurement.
{"formula": "Sr2MgTcO6", "space_group": "Fm-3m", "property": "band gap", "method": {"name": "HSE06, without phonons or spin–orbit coupling", "program": "dft", "known_error": "In our one test on a magnet of a 4d or 5d metal HSE06's gap was about 2 eV wider than the measured one, and in 44 magnetic insulators of 3d metals it missed by 0.7 eV on average."}, "notes": ["The least direct gap is taken within one spin.", "HSE06's band edges were sought on its k-mesh, at points where the ground state's bands lie at or near their edges, and where its own levels pointed to a narrower gap. So a place that symmetry doesn't fix is usually taken from those bands, and is only rough.", "An atomic sphere holds only a third to three quarters of a 4d or 5d ion's spin.", "Coordinates of k are in the reciprocal axes of the conventional cell.", "The remaining notes are on the crystal's structure and ground state.", "Without a U, r²SCAN can turn an insulating oxide or halide with moments into a metal.", "r²SCAN can give a metal moments that are too large, or that the real one lacks, and can choose the wrong order."], "caution": "Some of these results are doubtful; see the notes after them.", "structure": {"cell": {"a": 7.863}, "sites": [["Sr", "8c", 0.25, 0.25, 0.25], ["Mg", "4a", 0, 0, 0], ["Tc", "4b", 0.5, 0.5, 0.5], ["O", "24e", 0.258, 0, 0]], "relaxed_in": "r²SCAN", "starting_structure": "a calculated one from the Open Quantum Materials Database"}, "values": {"band_gap_eV": 1.04, "gap_type": "indirect", "valence_top_at": "W", "conduction_bottom_at": "Γ", "least_direct_gap_eV": 1.39, "least_direct_gap_at": "near k = (0.53, 0.27, 0.27)", "sizes_of_the_largest_moments_within_atomic_spheres_μB": {"Tc": 0.55}}, "ground_state": {"method": "r²SCAN", "program": "dft", "energy_above_hull_meV_per_atom": 0, "band_gap_eV": 0.0, "magnetic_order": "ferromagnetic"}, "notes_on_the_results": {"notes": ["Both edges belong to the majority spin.", "HSE06's state is the lower of two that were found with the d or f orbitals filled differently, by 26 meV per atom.", "HSE06 can hold up moments and open a false gap in a compound of a 4d or 5d metal that is really a metal, as many ruthenates and molybdates are.", "The structure was relaxed as a metal's, since r²SCAN leaves it no gap.", "The remaining notes are on the crystal's structure and ground state.", "The Tc ions lie on a symmetry axis and, by a rough count from the net moment, may have their d level partly filled. Uniform strains that split it led to no clearly lower state, but no run started from a Jahn–Teller distortion that alternates from ion to ion. So r²SCAN could have missed a gap that needs such a distortion, or an order of the orbitals or charges."]}, "run_times": {"this_property": ["HSE06 single point with band energies (10 atoms, 5×5×5 k-mesh, bands at 5 k-points, spin-polarised): 87 s on 16 vCPUs (AMD EPYC).", "PBEsol+U single point, 3 runs (10 atoms, 3×3×3 k-mesh, spin-polarised): 6 to 9 s each on 4 vCPUs (Intel Xeon), summing to 21 s.", "PBEsol+U search for the lowest filling of the orbitals (10 atoms, 3×3×3 k-mesh, spin-polarised, light settings): 48 s on 4 vCPUs (Intel Xeon).", "PBEsol+U single point (10 atoms, 3×3×3 k-mesh, spin-polarised): 6 s on 4 vCPUs (Intel Xeon).", "HSE06 single point with band energies, 3 runs (10 atoms, 5×5×5 k-mesh, spin-polarised): from 28 s (bands at 14 k-points) to 74 s (bands at 5 k-points) on 16 vCPUs, summing to 2.5 min.", "Together these used 69 vCPU-minutes."]}}